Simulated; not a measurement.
{"title": "C₂H₂(g) → C₂H₂*, at an atom of a step's edge and the lower terrace's nearest (bare C and bare Si) on otherwise H-covered 4H-SiC(0001) with bilayer steps", "sort": "addition to dangling bonds", "process": "epitaxy on 4H-SiC from the vapour, or its doping, pretreatment or contamination", "equation": "C₂H₂(g) → C₂H₂*", "surface": "H-covered 4H-SiC(0001) with bilayer steps: the face that ends in Si, with a strip of the top bilayer, four zigzag chains wide, that runs along ⟨11-20⟩ and repeats every eight. The slab is two atomic layers thinner between the strips. The site is at the edge that ends in atoms with one dangling bond each. At the other edge, a top atom of Si is bonded to the lower terrace, and one of C bears two H. The terraces are far narrower than an off-axis wafer's, and only one of the polytype's two sorts of bilayer is on top. Each dangling bond bears H, except at the reacting site. The site is an atom of a step's edge and the lower terrace's nearest (C and Si), which are bare. What it costs to uncover a site isn't counted. In the equation, * marks a group on the surface.", "molecules": ["acetylene"], "series": [{"series": "addition to dangling bonds, as the site changes (reaction: C₂H₂(g) → C₂H₂*; crystal: 4H-SiC; face: (0001) with bilayer steps; cover of the other sites: H)", "what_changes": "the site", "here": "at an atom of a step's edge and the lower terrace's nearest (bare C and bare Si)"}, {"series": "addition to dangling bonds, as the reaction changes (crystal: 4H-SiC; face: (0001) with bilayer steps; cover of the other sites: H; at an atom of a step's edge and the lower terrace's nearest (bare C and bare Si))", "what_changes": "the reaction", "here": "C₂H₂(g) → C₂H₂*"}, {"series": "addition to dangling bonds, as the face changes (reaction: C₂H₂(g) → C₂H₂*; crystal: 4H-SiC; cover of the other sites: H; site: an atom of a step's edge and the lower terrace's nearest)", "what_changes": "the face", "here": "(0001) with bilayer steps, at an atom of a step's edge and the lower terrace's nearest (bare C and bare Si)"}], "method": {"slab": "The slab has 6 atomic layers, and was built at the bulk's r²SCAN+rVV10 lattice constants. Its lowest two layers are held, as is the underside's ending of H. The top's reconstruction and cover were chosen, and weren't tested against others. For this record DFT relaxed all but the 96 held atoms of the slab's 222 (Si₈₀C₈₀H₆₂), in a periodic cell of 12.30 by 21.30 Å at 90° (2.62 nm²) that is 20 Å high.", "dft": "Plane-wave PAW DFT in our DFT code, with a cutoff of 510 eV (around which the plane waves fade out), the single k-point (0.25, 0.25), Gaussian smearing of 0.02 eV and a dipole correction. Each gas is one molecule in a box, at the same cutoff. Structures were converged on r²SCAN+rVV10's own forces, to 0.03 eV/Å unless a doubt says otherwise, by our optimiser, in which a learned potential only chooses the next point. Each energy is then a single point with a search for lower electronic states, magnetic ones included. The values in HSE06-D3(BJ), rev-vdW-DF2 and RPBE are such single points on r²SCAN+rVV10's structures, and not those methods' own minima or saddles. RPBE has no dispersion term, so can put a state that dispersion binds, as it does a large adsorbed molecule, far too high.", "search": "Paths were searched with the potential PET-MAD (PET-MAD-S 1.6, learned from r²SCAN without spin), with D3(BJ) added. From 1 choice of reacting atoms it relaxed 240 poses with the bonds half made, tried to climb from 1 of them to saddles, and drove the bonds from 78 other starts, and found 0 paths. DFT puts this surface lowest with opposed spins on its two bare atoms, but the potential knows no spin and searched on the closed shell's structure, so a radical's route could have been missed. A path, or another reaction altogether, may exist.", "zero_point_terms": "They are harmonic, from the vibrations of 14 atoms at and around the reacting bonds, with all the others held. Each is for r²SCAN+rVV10's own states, and needn't suit a method whose value is between others."}, "known_errors": ["This sort of step missed our check against measurements. Against the measured activation energy of acetylene's sticking on Si(001), with zero-point terms added and the lowest of our mechanisms, r²SCAN+rVV10 was 0.50 eV too low (311% of its size). On the same structures the error was 0.48 eV (302%) in HSE06-D3(BJ), 0.41 eV (255%) in rev-vdW-DF2, 0.01 eV (6%) in RPBE. An apparent activation energy of sticking is only a rough measure of the saddle's energy from the gas.", "In 94 random steps of this kind, a second search with two to four times the tries found a path more than 0.1 eV lower, or one with no barrier, in 6, where barriers averaged 1.0 eV. Six slower ones hadn't ended, and neither search can find a mechanism that wasn't among its routes.", "On our structures, mostly of non-metals, VASP's single points repeated 133 of r²SCAN+rVV10's barriers to 0.008 eV on average (1% of their mean size), and 159 reaction energies to 0.012 eV (1%). A finer k-mesh moved such values by under 0.01 eV on average (under 1%), and by 0.17 eV at most.", "Energies are electronic ones, extrapolated to no smearing, with no zero-point, thermal or entropy terms and no spin–orbit coupling. They hold for this slab and coverage, and the slab's size wasn't varied for this case."], "reacting_bonds": {"where_the_product's_search_began": "one C atom bonds to each site", "bonds_to_form": ["C223–C30", "C224–Si50"]}, "outcome": "No path for this step was found, so the barrier is unknown. One search ended thus: “The search with the potential found no path.” The product is the lowest that a separate search with the potential found, relaxed by DFT.", "values": [{"quantity": "barrier", "definition": "No path was found.", "eV": null}, {"quantity": "reaction energy", "definition": "The energy of the surface after the step less that of the reactants apart. It's negative where the step releases energy.", "eV": {"r²SCAN+rVV10": -4.86, "HSE06-D3(BJ)": -5.22, "rev-vdW-DF2": -4.84, "RPBE": -4.04}, "agreement": "The slab's 3 methods with dispersion agree on the sign, and span 0.38 eV, or 8% of r²SCAN+rVV10's value. RPBE, without dispersion, has the same sign as r²SCAN+rVV10.", "zero_point_term_to_add_eV": {"r²SCAN+rVV10": 0.19}}], "states": {"about": "All of these are r²SCAN+rVV10's, unless a key names another method. An atom's number is its place in the cell, and a bonded neighbour is any atom within about 1.3 times the sum of the covalent radii, which at a saddle can be a mere contact. Energies count from the surface before the step, with any arriving gas far away. Stiff vibrations are the harmonic ones above 1300 cm⁻¹, of the atoms around the reacting bonds alone. Bader's charges are left out where their basins were doubtful, and on a slab with covalent bonds between like atoms, where their signs can mislead. Löwdin's are on another scale, and are too positive by the electrons that their orbitals miss, as their mean shows. Atoms' moments are Hirshfeld's. A slab's gap and edges are those of the whole thin slab at its k-points, surface states and underside included, so they aren't the material's own. Those points omit Γ, so they can overstate even the slab's gap, and serve only to compare states. Where a molecule has no bound empty level, its LUMO is a state of its box. The dipole is the whole cell's, and is positive where its positive end is on top.", "in_order": [{"state": "the surface before the step", "is": "a minimum", "stiff_vibrations_per_cm": [2176, 2184], "bonded_neighbours_Å": {"C30": "Si46 1.84, Si14 1.84, Si15 1.85", "Si50": "C82 1.88, C86 1.88, C85 1.88"}, "loewdin_charges_e": {"C30": -0.8, "Si50": 0.83, "mean of all atoms": 0.04}, "moments_muB": {"cell": 0.0, "C30": 0.57, "Si50": -0.55}, "gap_eV": {"r²SCAN+rVV10": 1.09, "HSE06-D3(BJ)": 1.58}, "band_edges_from_the_vacuum_eV": {"r²SCAN+rVV10": {"highest_filled": -5.36, "lowest_empty": -4.27}, "HSE06-D3(BJ)": {"highest_filled": -5.56, "lowest_empty": -3.98}}, "dipole_e_Å": -2.43}, {"state": "the arriving gas", "is": "a molecule of C₂H₂", "stiff_vibrations_per_cm": [2062, 3416, 3518], "bonded_neighbours_Å": {"C223": "H226 1.06, C224 1.20", "C224": "H225 1.06, C223 1.20"}, "loewdin_charges_e": {"C223": -0.16, "C224": -0.16, "mean of all atoms": 0.05}, "homo_lumo_gap_eV": {"r²SCAN+rVV10": 7.35, "HSE06-D3(BJ)": 7.76}}, {"state": "the surface after the step", "is": "a minimum", "energy_eV": -4.86, "lengths_Å": {"C223–C30": 1.51, "C224–Si50": 1.88}, "stiff_vibrations_per_cm": [1380, 1515, 2166, 2177, 3045, 3105], "bonded_neighbours_Å": {"C30": "C223 1.51, Si46 1.88, Si14 1.91, Si15 1.91", "Si50": "C82 1.87, C224 1.88, C86 1.89, C85 1.92", "C223": "H226 1.09, C224 1.36, C30 1.51", "C224": "H225 1.09, C223 1.36, Si50 1.88"}, "loewdin_charges_e": {"C30": -0.73, "Si50": 1.1, "C223": -0.08, "C224": -0.47, "mean of all atoms": 0.04}, "gap_eV": {"r²SCAN+rVV10": 3.3, "HSE06-D3(BJ)": 3.94}, "band_edges_from_the_vacuum_eV": {"r²SCAN+rVV10": {"highest_filled": -5.9, "lowest_empty": -2.6}, "HSE06-D3(BJ)": {"highest_filled": -6.28, "lowest_empty": -2.35}}, "dipole_e_Å": -2.31}]}, "structures": {"about": "Positions in Å of the reacting groups and the atoms that hold them, with the vacuum along +z. The slab is periodic in its plane, so two bonded atoms may be printed a cell apart. The minima and saddles are r²SCAN+rVV10's.", "the surface before the step": "Si14 3.06 8.79 12.76; Si15 6.15 8.79 12.76; C30 4.61 9.52 12.06; Si46 4.61 9.75 10.24; Si50 3.08 12.41 10.19; C82 3.07 10.63 9.60; C85 1.54 13.32 9.61; C86 4.62 13.32 9.60", "the surface after the step": "Si14 3.03 8.77 12.73; Si15 6.08 8.85 12.74; C30 4.53 9.76 12.09; Si46 4.59 9.75 10.21; Si50 3.13 12.37 10.26; C82 3.06 10.62 9.58; C85 1.57 13.30 9.64; C86 4.63 13.32 9.60; C223 4.21 11.13 12.65; C224 3.51 12.15 12.09; H225 3.38 13.01 12.74; H226 4.52 11.27 13.69"}, "run_times": ["relaxations with the learned potential PET-MAD and D3(BJ) (222 atoms): 46 s on 8 vCPUs (AMD EPYC).", "r²SCAN+rVV10 relaxation in our DFT code, with the learned potential PET-MAD choosing the steps, 4 runs (222 to 226 atoms): 60 to 239 s each on 16 vCPUs (AMD EPYC).", "r²SCAN+rVV10 single point in our DFT code, with a search for lower electronic states, 4 runs (222 to 226 atoms): 210 to 370 s each on 16 vCPUs (AMD EPYC).", "search for the step's paths with the learned potential PET-MAD and D3(BJ), 2 runs (226 atoms): 4,342 to 7,530 s each on 16 vCPUs (AMD EPYC).", "search for the lowest product with the learned potential PET-MAD and D3(BJ) (226 atoms): 360 s on 16 vCPUs (AMD EPYC).", "r²SCAN+rVV10 relaxation of a molecule in our DFT code, with the learned potential PET-MAD choosing the steps (4 atoms): 30 s on 8 vCPUs (AMD EPYC).", "r²SCAN+rVV10 single point of a molecule in our DFT code, with a search for lower electronic states (4 atoms): 27 s on 8 vCPUs (AMD EPYC).", "rev-vdW-DF2 single point of a molecule in our DFT code, with a search for lower electronic states (4 atoms): 10 s on 8 vCPUs (AMD EPYC).", "RPBE single point of a molecule in our DFT code, with a search for lower electronic states (4 atoms): 5 s on 8 vCPUs (AMD EPYC).", "HSE06-D3(BJ) single point of a molecule in our DFT code, with a search for lower electronic states (4 atoms): 11 s on 8 vCPUs (AMD EPYC).", "rev-vdW-DF2 single point in our DFT code, with a search for lower electronic states, 2 runs (222 to 226 atoms): 102 to 211 s each on 16 vCPUs (AMD EPYC).", "RPBE single point in our DFT code, with a search for lower electronic states, 2 runs (222 to 226 atoms): 69 to 125 s each on 16 vCPUs (AMD EPYC).", "HSE06-D3(BJ) single point in our DFT code, with a search for lower electronic states, 2 runs (222 to 226 atoms): 22 to 23 s each on one H200.", "r²SCAN+rVV10 force constants by finite differences in our DFT code, 2 runs (222 to 226 atoms): 1,515 to 3,736 s each on 16 vCPUs (AMD EPYC).", "r²SCAN+rVV10 force constants by finite differences in our DFT code (4 atoms): 42 s on 8 vCPUs (AMD EPYC)."]}